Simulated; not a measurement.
{"formula": "CdZn4Se5", "space_group": "R3m", "property": "point defect", "of": {"defect": "Se vacancy", "site": ["Se", "3a", 0, 0, 0.6445]}, "method": {"name": "HSE06 supercell at one k-point, with the atoms held where r²SCAN left them after a search in PBEsol, and corrected for its size", "program": "VASP 6.6.1, with our DFT code for the band gap and the permittivities, and pydefect 0.10.1 for the correction", "known_error": "Seven anion vacancies' levels were 0.5 eV from measured ones on average."}, "notes": ["The remaining notes are on the crystal's structure and ground state.", "The gap in r²SCAN is typically 20 to 30% too narrow, by our tests."], "caution": "The crystal's structure or ground state is in some doubt; see the notes after the results.", "values": {"host_band_gap_eV": 1.91, "stable_charges": [2, 0], "transition_levels": [{"charges": "+2/0", "above_valence_band_eV": 0.4, "below_conduction_band_eV": 1.5}]}, "structure": {"cell": {"a": 4.061, "c": 50.14}, "sites": [["Cd", "3a", 0, 0, 0], ["Zn", "3a", 0, 0, 0.1979], ["Zn", "3a", 0, 0, 0.4018], ["Zn", "3a", 0, 0, 0.5958], ["Zn", "3a", 0, 0, 0.7998], ["Se", "3a", 0, 0, 0.0526], ["Se", "3a", 0, 0, 0.2468], ["Se", "3a", 0, 0, 0.4507], ["Se", "3a", 0, 0, 0.6445], ["Se", "3a", 0, 0, 0.8487]], "relaxed_in": "r²SCAN", "starting_structure": "a calculated one from the Alexandria database"}, "ground_state": {"method": "r²SCAN", "program": "our DFT code", "energy_above_hull_meV_per_atom": 17, "magnetic_order": "none"}, "notes_on_the_results": {"notes": ["Charges from +2 to −2 were calculated, in a supercell of 70 atoms whose images lie 10.7 Å apart. There, at one mean-value k-point, away from Γ, VASP relaxed 16 defect structures with PBEsol, and then, with r²SCAN, the best at each charge that the defect held. A relaxation stops, often at its first step in the second functional, once it is predicted to gain under 4 meV more in the first or 8 meV in the second, and that gain is counted. One that runs out of steps may have up to 50 meV left. The size correction (after Kumagai and Oba) uses a static permittivity of 9.6 to 9.8 by axis. Of three sites it is on the one that is lowest at a charge of +2, by 0.25 and 0.40 eV in PBEsol. Its other charges were started only there, and on another site its levels may differ. Of the five sites that Se has, only three were calculated.", "VASP then ran HSE06 on five of the defect's structures and on the perfect cell, with the atoms held. Those are the states that were stable in r²SCAN or might become so, and the hybrid hasn't tested any other charge. The valence-band top is the perfect cell's highest level, moved by r²SCAN's step from its k-point to the true top, and the gap of 1.9 eV is HSE06's by our DFT code.", "As the Fermi level rises through the gap, the defect's charge goes from +2 to 0. (+2/0) lies 0.40 eV above the valence-band top and 1.50 eV below the conduction-band bottom. It takes more than one electron at once (negative U), and there the charge +1 lies 0.44 eV higher. No negative state was found to be stable in the gap (though the crossing (0/−1) lies only 0.44 eV inside the conduction band).", "Counting from the valence-band top, the study from r²SCAN's energies, in the same gap, has (+2/0) at 0.28 eV.", "At a charge of +2, its nearest Zn (at first 2.44 Å away) moves about 0.6 Å outwards, and its 3 nearest Cd (at first 2.59 Å away) move about 0.45 Å outwards. At a charge of 0, its nearest Zn (at first 2.44 Å away) moves about 0.5 Å outwards, and its 3 nearest Cd (at first 2.59 Å away) move about 0.6 Å inwards.", "The remaining notes are on the crystal's structure and ground state.", "Another structure of this formula, one from the Materials Project in space group I-4m2, lies 8 meV per atom below the crystal."]}, "run_times": {"this_property": ["Our DFT code, r²SCAN single point (10 atoms, 49 k-points): 9 s on 4 vCPUs (AMD EPYC).", "Our DFT code, HSE06 single point (10 atoms, 100 k-points): 84 s on 16 vCPUs (AMD EPYC).", "Our DFT code, r²SCAN single point with band energies (10 atoms, 100 k-points, bands at 4 k-points): 11 s on 4 vCPUs (AMD EPYC).", "Our DFT code, r²SCAN DFPT Γ-point phonons, permittivity and Born charges with their ground state (10 atoms, 121 k-points, further k-points of its own for the field's response): 79 s on 16 vCPUs (AMD EPYC).", "pydefect, finite-size charge corrections, 20 runs: 2 to 4 s each on 4 vCPUs, summing to 47 s.", "Its runs, timed or not, include those on the perfect crystal, and the semilocal search for the defect's structures."]}}